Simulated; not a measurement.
{"formula": "Sr2Ni4ZnSb3", "space_group": "P-4m2", "property": "Bader charges", "method": {"name": "r²SCAN, with Bader's analysis of the density", "program": "our DFT code", "known_error": "In our tests on over 100 crystals, our DFT code's and VASP's mean charges of an element differed by 0.01 e in the median, and by about 0.3 e at most, in perchlorates, where our DFT code's match a calculation with all the electrons."}, "notes": ["Sites are numbered by element in the order of the structure's list, and are given only where an element's atoms differ by 0.05 e or more.", "A Bader charge is not an oxidation state: in a salt it's usually smaller, and in an alloy it also counts how the atoms share the space.", "Our own script averages the atoms' charges, and gives any maximum of the density on a bond between two like atoms of a non-metal or metalloid to those atoms.", "Electrons between the atoms, as in an electride, count as an atom's unless the density has a maximum there.", "The values leave out spin–orbit coupling."], "values": {"mean_charges_e": {"Sr": 1.37, "Ni": -0.38, "Zn": 0.08, "Sb": -0.44}, "charges_of_unlike_sites_e": {"Ni1": -0.27, "Ni2": -0.27, "Ni3": -0.49, "Sb1": -0.37, "Sb2": -0.47}, "mean_basin_volumes_Å3": {"Sr": 18.1, "Ni": 16.4, "Zn": 16.7, "Sb": 26.2}}, "structure": {"cell": {"a": 4.419, "c": 10.083}, "sites": [["Sr", "2g", 0, 0.5, 0.2474], ["Ni", "1a", 0, 0, 0], ["Ni", "1b", 0.5, 0.5, 0], ["Ni", "2g", 0, 0.5, 0.6177], ["Zn", "1c", 0.5, 0.5, 0.5], ["Sb", "1d", 0, 0, 0.5], ["Sb", "2g", 0, 0.5, 0.8715]], "relaxed_in": "r²SCAN", "starting_structure": "a calculated one from the Alexandria database"}, "ground_state": {"method": "r²SCAN", "program": "our DFT code", "energy_above_hull_meV_per_atom": 38, "magnetic_order": "none"}, "run_times": {"this_property": ["Our DFT code, r²SCAN single point with Bader charges (10 atoms, 432 k-points): 60 s on 4 vCPUs (AMD EPYC)."]}}